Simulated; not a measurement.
{"defect": "interstitial C", "place": "0.9 Å into the amorphous In₃GaZn₂O₈ from interface 2, amorphous In₃GaZn₂O₈ over amorphous HfO₂", "stack": "amorphous HfO₂ on amorphous In₃GaZn₂O₈", "series": ["an interstitial at one place by the interface (at atom O186) in a stack of amorphous HfO₂ on amorphous In₃GaZn₂O₈, by its element"], "model": "The clean cell has 260 atoms and is 11.0 × 11.0 Å in the plane. It repeats 14 Å of amorphous In₃GaZn₂O₈ and 12 Å of amorphous HfO₂, with no vacuum. The periodic stack has 14 Å of amorphous In₃GaZn₂O₈ and 12 Å of amorphous HfO₂, with two abrupt interfaces and no hydrogen. Both glasses were melted and quenched together, with walls to keep their cations from mixing, on the learned potential NEP89, and then annealed on the learned potential PET-MAD, while a restraint kept the layers from polarising along the normal. This one was chosen from 8 that r²SCAN relaxed, by their energies, gaps, built-in fields and odd coordinations. It was quenched as InGaZnO₄, and In then replaced half of the Ga, evenly in depth and on the sites with more neighbours. r²SCAN aged it by keeping whichever of 812 local disturbances lowered it, and relaxed its atoms and its period at a fixed area. The glass rearranged on that replacement, with atoms moving by up to 2.3 Å, so a site may have other neighbours than in the InGaZnO₄ stack. The disorder of so small a cell leaves a built-in field of about 0.4 V/nm in the amorphous In₃GaZn₂O₈, in r²SCAN. It is one model of many possible local structures.", "method": "Plane-wave PAW DFT in our DFT code, with waves that fade out about a cutoff of 510 eV and end at 561, the one k-point (¼, ¼, ¼) and 0.01 eV of Gaussian smearing. The meta-GGA r²SCAN and the screened hybrid HSE06 each relaxed all the atoms, at a fixed lattice. The learned potential PET-MAD, which knows no charge, relaxed 110 starts near this site and proposed 32 forms. Rough neutral single points, and then the relaxed states' orbitals, suggested which charges could be stable with the Fermi level between about -0.2 and 3.9 eV on HSE06's scale below. No charge past ±4 was tried, nor past ±2 in a cell that differs from the clean one only by an O atom or an added H. r²SCAN relaxed the likeliest forms, and some that were built by rule, with the charge +4, +3, +2, +1 or 0. In each charge that it held, it also relaxed any new form among the lowest two that another learned potential found from those forms and 32 or more distortions. That search had two rounds, whose starts and forms are counted together, repeats included. The second had more and other distortions, and handed up to twice as many forms to r²SCAN. In the end, in the model of the images, one Gaussian and its dipole were replaced, unless that gave a lower energy, by three Gaussian charges of either sign, at the defect's centre and 4 Å above and below it, which add up to its own and are fitted to the far atoms' potential. The forms were then ranked again. HSE06 relaxed the lowest of them and further starts, with the charge +4, +3, +2 or +1. Each charge's lowest state was then solved again, in every functional, with a free spin and a search for lower electronic states. A charge counts only if it stays at the defect. Its periodic images are removed by this study's own solution of Komsa and Pasquarello's model, with a Gaussian charge and a fitted dipole between layers of calculated permittivity, lined up at the far atoms. As a check, HSE06 relaxed each state again in a cell of twice the area, without that search. A layer's band edges are calculated apart, in the same functional on a k-mesh, and lined up by the potential at its inner atoms. They are the bulk material's, and lack a thin layer's confinement, though a monolayer's are those of the lone sheet. A crystal's have r²SCAN's shift from spin–orbit coupling, which nothing else has, and a glass's lie in the tails of its bands. No energy has vibrations or temperature.", "known_errors": "Against 10 measured levels of dangling bonds at Si and SiC under SiO₂, HSE06 was 0.58 eV off on average (28% of the gap). That failed our check, as it did no better between like cases than predicting no change. On Si its +1/0 levels were on average 0.31 eV too low (28%), and its 0/−1 levels 0.13 eV too high (12%). On SiC those of a C adatom over a second-layer C, which may not be the measured centre, were 2.01 eV too high (62%). Against 46 measured levels of main-group defects in bulk crystals, placed in the middle of such stacks' channels, HSE06 gave a value for 43, and was 0.13 eV off on average (7% of the gap). That missed our marks, but beat predicting no change between like cases. Against 24 measured levels of transition metals placed likewise, HSE06 was 0.18 eV off on average (13% of the gap). That passed our check. Against 9 measured levels in insulators, which are less surely assigned, HSE06 gave a value for 7, and was 0.54 eV off on average (8% of the insulator's calculated gap), mostly too low. That missed our marks, but beat predicting no change between like cases. Against 36 measured valence offsets at insulators, HSE06 was 0.73 eV off on average (36% of their size), mostly too low. That missed our marks, but beat predicting no change between like cases. HSE06's isotropic hyperfine couplings were a median of 22% from 9 measured ones. That missed our marks, but beat predicting no change between like cases. A 4×4 k-mesh moved r²SCAN's formation energies of seven defects by up to 0.03 eV (about 1%) in a stack on Si that is 12 Å wide, and a Si vacancy's by 0.18 eV (about 5%) in one of 11 Å. The search for forms had one round unless the method says two, and it can miss a lower one, above all in a glass. After one round, a harder search put some charge over 0.1 eV lower in r²SCAN in 18 of 70 random defects, by 0.55 eV on average (19% of those formation energies) and up to 1.3. After two, a third round did so in 8 of 50 others, by 0.47 eV on average (23% of those formation energies) and up to 1.0. A state with fewer than two unpaired electrons had our DFT code's light search for lower electronic states, and its standard one lowered none of 180 such states. In 139 defects, VASP's r²SCAN levels on the same structures differed by 0.02 eV on average (0.8% of the first layer's HSE06 gap).", "notes": ["In HSE06 these atoms have left their sites in the clean stack, by up to 1.7 Å: in charge +4 and +3, Zn53. The energies and levels of such a charge include that rearrangement.", "In HSE06's charge +4 and +3 the stack has rebonded well beyond the defect, and an atom over 5 Å away has moved by over 1 Å. Its energy and levels include that rearrangement.", "In HSE06's charge +2 the atoms that have moved or rebonded reach nearly or right across the cell, so that form may need its own periodic images. ", "A level within about 1 eV of an edge of amorphous In₃GaZn₂O₈ may be that of a carrier which the glass traps by itself, beside the defect.", "In charge +4 it lies 0.5 Å into the amorphous HfO₂ from interface 2, amorphous In₃GaZn₂O₈ over amorphous HfO₂.", "At a level outside the gap of amorphous In₃GaZn₂O₈, one of the two charges would in time give its carrier to those bands. It stays at the defect here, since this thin cell's gap is wider or its own atoms hold it."], "conventions": "Edges, levels and orbitals count from each functional's own valence edge of amorphous In₃GaZn₂O₈, where that layer comes nearest to the defect. A formation energy has the Fermi level there, and exchanges atoms with graphite. A solid element has its r²SCAN structure, a dense k-mesh, and no spin unless it's Cr, Mn, Fe, Co or Ni. Atoms keep their numbers in the clean stack. The near atoms' places count from the defect's centre, with z across the layers. Each is at its periodic image nearest that, so a bond may cross the cell's edge. An IAO charge is an atom's charge in our DFT code's intrinsic atomic orbitals. A distortion includes any shift of whole layers against each other, which so small a cell can exaggerate.", "band_edges_eV": {"HSE06": {"amorphous In₃GaZn₂O₈": {"valence": 0.0, "conduction": 2.26}, "amorphous HfO₂": {"valence": 0.0, "conduction": 5.56}}, "HISS": {"amorphous In₃GaZn₂O₈": {"valence": 0.0, "conduction": 3.19}, "amorphous HfO₂": {"valence": 0.0, "conduction": 6.36}}, "TASK": {"amorphous In₃GaZn₂O₈": {"valence": 0.0, "conduction": 2.07}, "amorphous HfO₂": {"valence": -0.18, "conduction": 5.14}}, "r²SCAN": {"amorphous In₃GaZn₂O₈": {"valence": 0.0, "conduction": 1.18}, "amorphous HfO₂": {"valence": -0.1, "conduction": 4.34}}}, "lowest held charges as the Fermi level rises through the gap of amorphous In₃GaZn₂O₈": {"HSE06": ["+4"], "HISS": ["+4"], "TASK": ["+4"], "r²SCAN": ["+4"]}, "charge_transition_levels": [{"charges": "+4/+3", "eV": {"HSE06": 4.26, "HISS": 4.8, "TASK": 3.64, "r²SCAN": 3.38}, "against amorphous In₃GaZn₂O₈": {"over the conduction edge": ["HSE06", "HISS", "TASK", "r²SCAN"]}, "in_HSE06": {"both_charges_can_be_the_lowest": false, "mass_weighted_distortion_angstrom_root_u": 16.2, "note": "The two charges differ in their bonds, so the distortion and any relaxation energy include that rebonding, which may have a barrier.", "from the edges of amorphous In₃GaZn₂O₈, eV": {"over_valence": 4.26, "under_conduction": -2.0}, "from the edges of amorphous HfO₂, eV": {"over_valence": 4.26, "under_conduction": 1.29}, "at the fixed atoms of charge +3": {"vertical_level_eV": 1.14, "relaxation_energy_eV": 3.13}, "eV in a cell of twice the area": 4.25}}, {"charges": "+4/+2", "eV": {"HSE06": 2.92, "HISS": 3.45, "TASK": 2.34, "r²SCAN": 2.03}, "against amorphous In₃GaZn₂O₈": {"over the conduction edge": ["HSE06", "HISS", "TASK", "r²SCAN"]}, "in_HSE06": {"both_charges_can_be_the_lowest": true, "mass_weighted_distortion_angstrom_root_u": 38.2, "note": "The two charges differ in their bonds, so the distortion and any relaxation energy include that rebonding, which may have a barrier.", "from the edges of amorphous In₃GaZn₂O₈, eV": {"over_valence": 2.92, "under_conduction": -0.65}, "from the edges of amorphous HfO₂, eV": {"over_valence": 2.91, "under_conduction": 2.64}}}, {"charges": "+3/+2", "eV": {"HSE06": 1.57, "HISS": 2.1, "TASK": 1.04, "r²SCAN": 0.68}, "against amorphous In₃GaZn₂O₈": {"in the gap": ["HSE06", "HISS", "TASK", "r²SCAN"]}, "in_HSE06": {"both_charges_can_be_the_lowest": false, "mass_weighted_distortion_angstrom_root_u": 36.6, "note": "The two charges differ in their bonds, so the distortion and any relaxation energy include that rebonding, which may have a barrier.", "from the edges of amorphous In₃GaZn₂O₈, eV": {"over_valence": 1.57, "under_conduction": 0.7}, "from the edges of amorphous HfO₂, eV": {"over_valence": 1.57, "under_conduction": 3.99}}}], "U = E(q+1) + E(q−1) − 2E(q), in eV, by q": {"+3": {"HSE06": -2.7, "HISS": -2.7, "TASK": -2.59, "r²SCAN": -2.7}}, "charge_states": [{"charge": "+4", "formation_energy_eV": {"HSE06": -8.04, "HISS": -10.16, "r²SCAN": -4.37}, "in_HSE06": {"net_spin_moment_mu_B": 0, "atoms": [{"atom": "C261", "bonds_angstrom": {"O110": 1.247, "O67": 1.291, "O94": 1.294}, "bond_angles_degrees": [112.8, 123.5, 123.7], "iao_charge": 0.75}, {"atom": "In4", "bonds_angstrom": {"O235": 2.086, "O196": 2.086, "O66": 2.106, "O119": 2.178, "O115": 2.23}, "iao_charge": 1.24, "iao_charge_in_the_clean_stack": 1.24}, {"atom": "O220", "bonds_angstrom": {"Zn52": 1.941, "In36": 1.998, "Ga18": 2.042}, "bond_angles_degrees": [103.3, 107.8, 135.8], "iao_charge": -0.93, "iao_charge_in_the_clean_stack": -0.84}, {"atom": "In24", "bonds_angstrom": {"O253": 2.021, "O77": 2.054, "O222": 2.11, "O93": 2.117}, "bond_angles_degrees": [92.9, 100.0, 100.2, 105.7, 118.2, 130.2], "iao_charge": 1.26, "iao_charge_in_the_clean_stack": 1.25}, {"atom": "O206", "bonds_angstrom": {"Ga18": 1.977, "Zn49": 2.111, "In13": 2.114, "In40": 2.344}, "bond_angles_degrees": [85.7, 89.3, 94.9, 114.9, 124.1, 134.1], "iao_charge": -0.92, "iao_charge_in_the_clean_stack": -0.82}, {"atom": "In27", "bonds_angstrom": {"O75": 2.061, "O81": 2.08, "O181": 2.132, "O234": 2.202, "O240": 2.233}, "iao_charge": 1.18, "iao_charge_in_the_clean_stack": 1.16}, {"atom": "O207", "bonds_angstrom": {"Hf149": 2.094, "In31": 2.111, "Hf150": 2.259}, "bond_angles_degrees": [102.0, 110.7, 127.0], "iao_charge": -0.82, "iao_charge_in_the_clean_stack": -0.83}, {"atom": "In36", "bonds_angstrom": {"O220": 1.998, "O69": 2.007, "O181": 2.171, "O240": 2.247}, "bond_angles_degrees": [76.3, 91.1, 97.6, 112.2, 115.0, 132.7], "iao_charge": 1.18, "iao_charge_in_the_clean_stack": 1.18}], "new_bonds_angstrom": {"In27–O240": 2.23, "Zn44–O230": 2.02, "Zn49–O206": 2.11, "Zn49–O215": 2.08, "Zn52–O70": 2.19, "Zn52–O220": 1.94, "Zn53–O102": 1.98, "O67–C261": 1.29, "O92–Hf180": 2.35, "O94–C261": 1.29, "O110–C261": 1.25, "Hf142–O199": 2.33}, "broken_bonds_angstrom": {"In4–O220": 3.39, "In24–O206": 3.02, "In27–O207": 2.81, "In36–O102": 3.45, "Zn44–O110": 2.65, "Zn45–O68": 2.69, "Zn49–O110": 3.69, "Zn52–O215": 2.67, "Zn53–O94": 3.38, "O67–Hf145": 2.94, "O94–Hf148": 2.89, "Hf159–O199": 3.74, "Hf166–O184": 2.93}, "largest_move_of_a_host_atom_angstrom": {"within 5 Å": 1.72, "beyond": 1.24}, "included_correction_for_periodic_images_eV": 0.82, "near_atoms_angstrom": {"O186": [-0.25, -0.82, -0.93], "O230": [1.27, 0.6, 0.59], "Zn44": [0.65, -1.31, 0.83], "Hf155": [0.98, 0.73, -1.56], "In35": [-1.69, 0.33, 1.07], "O238": [-1.31, 1.82, -0.31], "O134": [-1.02, -1.55, 1.85], "Zn50": [0.79, 2.15, 1.6], "O62": [-2.92, -0.93, -0.2], "O103": [-0.65, 1.35, 2.7], "O231": [2.51, -1.79, 0.72], "Hf169": [-1.83, -1.77, -1.91], "O192": [2.99, 0.0, -1.38], "O256": [-0.18, 2.02, -2.67], "O125": [1.57, 2.85, -1.03], "O244": [-2.4, 0.03, -2.73], "C261": [0.86, -3.31, -1.4], "Hf149": [-2.18, 2.0, -2.28], "O110": [0.77, -3.74, -0.23], "O67": [1.95, -2.82, -1.89], "O77": [1.07, -1.11, 3.67], "O94": [-0.11, -3.31, -2.25], "O234": [-3.31, 1.23, 2.12], "In40": [-0.59, -2.56, 3.74], "O207": [-3.95, 2.12, -1.18], "In31": [-4.63, 0.19, -0.64], "In13": [2.49, -3.83, 1.34], "O93": [3.98, 0.0, 2.99], "O206": [1.16, -3.93, 2.98], "In24": [3.03, -1.71, 3.8], "O81": [-2.88, 3.93, 1.75], "Zn52": [1.92, 4.16, 2.63], "O75": [5.34, 1.12, 0.99], "In27": [-4.64, 2.85, 1.45], "O222": [4.06, -3.23, 2.77], "Zn49": [-0.3, -5.45, 2.85], "Hf150": [-5.11, 3.7, -2.31], "Ga18": [1.65, -4.58, 4.77], "O253": [3.61, -1.26, 5.68], "O181": [5.09, 4.54, 1.16], "O220": [2.99, 5.13, 3.93], "O240": [5.42, 3.1, 3.46], "O119": [2.85, -4.0, 6.09], "In36": [4.85, 5.26, 3.2], "O69": [-4.41, -5.14, 4.01], "O115": [2.82, 4.13, 6.98], "O235": [-5.24, -3.74, 6.66], "O66": [-5.4, 4.01, 7.04], "In4": [4.38, -5.28, 6.96], "O196": [3.71, -5.0, 8.92]}}, "change of HSE06's formation energy in a cell of twice the area, eV": 0.01, "higher_forms_without_the_electronic_search": {"r²SCAN": [{"eV_higher": 0.36, "net_spin_moment_mu_B": 0, "new_bonds_angstrom": {"In24–O231": 2.29, "In27–O240": 2.22, "Zn44–O230": 2.0, "Zn49–O206": 2.13, "Zn49–O215": 2.06, "Zn50–O124": 2.2, "Zn52–O70": 2.19, "Zn52–O220": 1.93, "Zn53–O102": 2.01, "O67–C261": 1.4, "O92–Hf180": 2.33, "O94–C261": 1.41, "O110–C261": 1.36, "Hf142–O199": 2.32, "Hf166–O221": 2.81, "O186–C261": 1.42}, "broken_bonds_angstrom": {"In4–O220": 3.42, "In24–O206": 3.04, "In27–O207": 2.84, "In36–O102": 3.62, "Zn44–O110": 2.63, "Zn45–O68": 2.63, "Zn49–O110": 3.83, "Zn52–O124": 2.45, "Zn52–O215": 2.76, "Zn53–O94": 2.9, "O67–Hf145": 3.22, "O94–Hf148": 3.06, "Hf152–O231": 2.99, "Hf159–O199": 3.74, "Hf166–O184": 2.99}}, {"eV_higher": 0.55, "net_spin_moment_mu_B": 0, "new_bonds_angstrom": {"In27–O240": 2.2, "Zn44–O230": 2.01, "Zn49–O206": 2.11, "Zn49–O215": 2.08, "Zn52–O70": 2.23, "Zn52–O220": 1.96, "Zn53–O96": 2.27, "Zn53–O102": 2.01, "Zn53–O125": 2.3, "O92–Hf180": 2.35, "O94–C261": 1.31, "O98–C261": 1.32, "O110–C261": 1.23, "Hf142–O199": 2.27}, "broken_bonds_angstrom": {"In4–O220": 3.37, "In24–O206": 2.96, "In27–O207": 2.93, "In36–O102": 3.37, "Zn44–O110": 2.67, "Zn45–O68": 2.59, "Zn49–O110": 3.33, "Zn52–O215": 2.58, "Zn53–O94": 3.4, "Hf159–O199": 3.72}}, {"eV_higher": 0.96, "net_spin_moment_mu_B": 0, "new_bonds_angstrom": {"Zn43–O181": 2.16, "Zn44–O230": 2.02, "Zn46–O125": 2.1, "Zn49–O81": 2.0, "Zn49–O215": 2.0, "Zn50–O124": 2.26, "Zn52–O220": 2.0, "Zn53–O67": 2.11, "O92–Hf180": 2.31, "O98–C261": 1.29, "O99–Hf162": 2.62, "O110–C261": 1.28, "Hf142–O199": 2.26, "O228–C261": 1.3}, "broken_bonds_angstrom": {"In4–O220": 2.93, "In32–O231": 2.59, "In38–O228": 2.76, "In39–O181": 3.04, "Zn43–O228": 2.59, "Zn44–O110": 2.93, "Zn46–O81": 3.06, "Zn49–O110": 3.31, "O98–Hf169": 3.24, "Hf159–O199": 3.77}}, {"eV_higher": 1.02, "net_spin_moment_mu_B": 0, "new_bonds_angstrom": {"In24–O119": 2.44, "Zn44–O77": 2.01, "Zn44–O230": 1.97, "Zn49–O206": 2.11, "Zn49–O215": 2.2, "Zn52–O220": 2.15, "O67–C261": 1.29, "O110–C261": 1.3, "O186–C261": 1.28}, "broken_bonds_angstrom": {"In4–O220": 2.6, "In24–O206": 3.19, "Zn44–O110": 2.79, "Zn44–O186": 2.74, "Zn49–O110": 3.48, "O67–Hf145": 3.28, "Hf153–O184": 3.08}}, {"eV_higher": 1.18, "net_spin_moment_mu_B": 0, "new_bonds_angstrom": {"In35–O186": 2.37, "In39–O204": 2.45, "Zn43–O181": 2.2, "Zn44–O230": 2.0, "Zn49–O206": 2.1, "Zn49–O215": 1.97, "Zn52–O70": 2.26, "Zn52–O220": 2.01, "O92–Hf180": 2.32, "O98–C261": 1.28, "O110–C261": 1.26, "Hf142–O199": 2.24, "O228–C261": 1.32}, "broken_bonds_angstrom": {"In4–O220": 3.04, "In24–O206": 3.17, "In32–O231": 2.87, "In38–O228": 2.62, "In39–O181": 3.1, "In40–O228": 2.81, "Zn44–O110": 2.99, "Zn45–O68": 2.76, "Zn49–O110": 2.81, "Zn52–O215": 2.68, "O98–Hf169": 2.96, "Hf159–O199": 3.76}}]}}, {"charge": "+3", "formation_energy_eV": {"HSE06": -3.78, "HISS": -5.36, "r²SCAN": -0.99}, "in_HSE06": {"net_spin_moment_mu_B": 1, "atoms": [{"atom": "C261", "bonds_angstrom": {"O110": 1.325, "O98": 1.369, "O94": 1.377}, "bond_angles_degrees": [105.4, 115.9, 122.8], "iao_charge": 0.41}, {"atom": "In4", "bonds_angstrom": {"O235": 2.083, "O196": 2.089, "O66": 2.116, "O119": 2.182, "O115": 2.209}, "iao_charge": 1.24, "iao_charge_in_the_clean_stack": 1.24}, {"atom": "O220", "bonds_angstrom": {"Zn52": 1.977, "In36": 1.98, "Ga18": 2.019}, "bond_angles_degrees": [88.1, 128.8, 135.8], "iao_charge": -0.93, "iao_charge_in_the_clean_stack": -0.84}, {"atom": "In24", "bonds_angstrom": {"O253": 2.026, "O77": 2.049, "O93": 2.109, "O222": 2.109}, "bond_angles_degrees": [93.2, 101.1, 101.3, 104.1, 118.6, 129.9], "iao_charge": 1.26, "iao_charge_in_the_clean_stack": 1.25}, {"atom": "O206", "bonds_angstrom": {"Ga18": 2.015, "Zn49": 2.029, "In13": 2.159, "In40": 2.311}, "bond_angles_degrees": [89.4, 92.3, 94.5, 117.3, 123.6, 135.2], "iao_charge": -0.94, "iao_charge_in_the_clean_stack": -0.82}, {"atom": "In27", "bonds_angstrom": {"O75": 2.052, "O81": 2.059, "O181": 2.147, "O240": 2.206, "O234": 2.211}, "iao_charge": 1.18, "iao_charge_in_the_clean_stack": 1.16}, {"atom": "O207", "bonds_angstrom": {"Hf149": 2.08, "In31": 2.108, "Hf150": 2.218}, "bond_angles_degrees": [104.1, 115.2, 129.1], "iao_charge": -0.81, "iao_charge_in_the_clean_stack": -0.83}, {"atom": "In36", "bonds_angstrom": {"O220": 1.98, "O69": 2.022, "O181": 2.148, "O240": 2.266}, "bond_angles_degrees": [76.0, 90.1, 98.1, 109.5, 117.0, 133.4], "iao_charge": 1.2, "iao_charge_in_the_clean_stack": 1.18}], "new_bonds_angstrom": {"In27–O240": 2.21, "Zn49–O206": 2.03, "Zn52–O220": 1.98, "Zn53–O102": 1.98, "O92–Hf180": 2.37, "O94–C261": 1.38, "O98–C261": 1.37, "O110–C261": 1.33, "Hf142–O199": 2.29}, "broken_bonds_angstrom": {"In4–O220": 3.45, "In24–O206": 3.05, "In27–O207": 2.98, "In36–O102": 3.49, "Zn44–O110": 2.71, "Zn45–O68": 2.63, "Zn52–O102": 2.63, "Zn53–O94": 3.17, "Hf159–O199": 3.69}, "largest_move_of_a_host_atom_angstrom": {"within 5 Å": 1.56, "beyond": 1.21}, "hirshfeld_spins": {"C261": 0.43, "O110": 0.12, "O94": 0.11, "O98": 0.1}, "hyperfine_couplings_MHz": [{"atom": "C261", "isotope": "C-13", "isotropic": 310.5, "principal_values": [250.9, 251.4, 429.2]}, {"atom": "O110", "isotope": "O-17", "isotropic": -58.7, "principal_values": [-98.1, -39.2, -38.8]}, {"atom": "O98", "isotope": "O-17", "isotropic": -40.1, "principal_values": [-73.8, -23.9, -22.7]}, {"atom": "O94", "isotope": "O-17", "isotropic": -23.1, "principal_values": [-58.4, -6.2, -4.7]}], "localised_orbitals": [{"eV": 1.67, "spin": "up", "filling": 1.0, "share_on_the_near_atoms": 0.93, "largest_shares": {"C261": 0.39, "O110": 0.14, "O94": 0.12, "O98": 0.11}}, {"eV": 4.52, "spin": "down", "filling": 0.0, "share_on_the_near_atoms": 0.64, "largest_shares": {"C261": 0.25, "O98": 0.06, "O110": 0.06, "O94": 0.06}}], "included_correction_for_periodic_images_eV": 0.5, "near_atoms_angstrom": {"O186": [-0.43, -0.63, -0.95], "O230": [1.25, 0.55, 0.52], "Zn44": [0.56, -1.4, 0.63], "In35": [-1.65, 0.39, 1.02], "Hf155": [1.01, 0.72, -1.59], "O238": [-1.43, 1.94, -0.31], "O134": [-1.03, -1.48, 1.84], "Zn50": [0.85, 2.23, 1.44], "O103": [-0.56, 1.42, 2.63], "O231": [2.4, -1.9, 0.62], "O62": [-2.98, -0.97, -0.2], "Hf169": [-1.86, -1.67, -2.03], "O192": [3.01, -0.04, -1.42], "O256": [-0.19, 1.99, -2.68], "O125": [1.55, 2.85, -1.03], "C261": [-0.54, -3.4, -0.67], "O244": [-2.46, 0.06, -2.77], "Hf149": [-2.2, 2.04, -2.3], "O94": [-0.44, -3.38, -2.04], "O110": [0.32, -4.04, 0.11], "O77": [1.05, -1.14, 3.76], "O98": [-1.86, -3.61, -0.4], "O234": [-3.27, 1.27, 2.12], "In40": [-0.59, -2.57, 3.74], "O207": [-4.02, 2.05, -1.3], "In31": [-4.69, 0.17, -0.64], "In13": [2.46, -3.88, 1.28], "O93": [3.95, 0.01, 2.98], "O206": [1.11, -3.93, 2.96], "In24": [3.02, -1.7, 3.79], "O81": [-2.92, 4.01, 1.72], "Zn49": [-0.26, -5.01, 1.93], "Zn52": [1.38, 4.18, 3.15], "O75": [5.36, 1.17, 1.01], "In27": [-4.63, 2.89, 1.49], "O222": [4.0, -3.24, 2.74], "Hf150": [-5.17, 3.67, -2.3], "Ga18": [1.62, -4.6, 4.79], "O253": [3.62, -1.28, 5.68], "O181": [5.09, 4.58, 1.17], "O220": [2.93, 5.15, 3.9], "O240": [5.39, 3.13, 3.45], "In36": [4.77, 5.29, 3.18], "O119": [2.84, -4.0, 6.11], "O69": [-4.47, -5.1, 3.96], "O115": [2.86, 4.12, 7.07], "O235": [-5.24, -3.75, 6.67], "O66": [-5.38, 4.01, 7.03], "In4": [4.38, -5.28, 6.97], "O196": [3.72, -5.0, 8.93]}}, "change of HSE06's formation energy in a cell of twice the area, eV": -0.01, "higher_forms_without_the_electronic_search": {"r²SCAN": [{"eV_higher": 0.52, "net_spin_moment_mu_B": 1, "new_bonds_angstrom": {"Zn44–O230": 2.02, "Zn44–C261": 2.33, "Zn49–O206": 2.15, "Zn49–O215": 2.12, "Zn52–O220": 2.05, "O92–Hf180": 2.33, "O98–C261": 1.25, "O110–C261": 1.24, "Hf142–O199": 2.26}, "broken_bonds_angstrom": {"In4–O220": 2.87, "In24–O206": 3.06, "In32–O231": 2.64, "In39–O181": 2.75, "Zn44–O110": 2.97, "Zn49–O110": 2.85, "Hf159–O199": 3.75}}, {"eV_higher": 0.56, "net_spin_moment_mu_B": 1, "new_bonds_angstrom": {"In5–O260": 2.5, "Zn44–O77": 2.06, "Zn44–O230": 2.0, "Zn44–C261": 2.35, "O67–C261": 1.25, "O99–Hf162": 2.7, "Hf144–O195": 2.66, "O186–C261": 1.25}, "broken_bonds_angstrom": {"In5–O195": 3.15, "Zn44–O110": 2.91, "Zn44–O186": 2.77, "O67–Hf145": 3.44, "Hf153–O184": 3.13}}, {"eV_higher": 0.66, "net_spin_moment_mu_B": 1, "new_bonds_angstrom": {"Zn44–C261": 2.25, "Zn49–Zn52": 2.59, "Zn49–O206": 2.14, "Zn49–O215": 2.09, "Zn52–O220": 2.08, "Zn53–O96": 2.07, "Zn53–O125": 2.09, "O98–C261": 1.26, "O110–C261": 1.23}, "broken_bonds_angstrom": {"In4–O220": 2.79, "In24–O206": 3.01, "Zn44–O110": 2.88, "Zn49–O110": 2.97, "Zn53–O94": 3.84, "O98–Hf169": 2.93}}]}}, {"charge": "+2", "formation_energy_eV": {"HSE06": -2.21, "HISS": -3.26, "r²SCAN": -0.32}, "in_HSE06": {"net_spin_moment_mu_B": 0, "atoms": [{"atom": "C261", "bonds_angstrom": {"O186": 1.269, "O230": 1.286, "In35": 2.196}, "bond_angles_degrees": [114.7, 115.5, 126.5], "iao_charge": 0.21}, {"atom": "In27", "bonds_angstrom": {"O75": 2.06, "O81": 2.091, "O181": 2.105, "O240": 2.187, "O234": 2.212}, "iao_charge": 1.18, "iao_charge_in_the_clean_stack": 1.16}, {"atom": "O207", "bonds_angstrom": {"In31": 2.073, "Hf149": 2.088, "Hf151": 2.259, "Hf150": 2.526}, "bond_angles_degrees": [78.9, 92.6, 97.5, 109.5, 136.5, 149.4], "iao_charge": -0.8, "iao_charge_in_the_clean_stack": -0.83}, {"atom": "In32", "bonds_angstrom": {"O70": 2.118, "O231": 2.145, "O75": 2.185, "O192": 2.198, "O233": 2.229, "O93": 2.257}, "iao_charge": 1.18, "iao_charge_in_the_clean_stack": 1.17}, {"atom": "O230", "bonds_angstrom": {"C261": 1.286, "Zn50": 2.07, "Hf155": 2.228}, "bond_angles_degrees": [95.3, 122.1, 130.4], "iao_charge": -0.58, "iao_charge_in_the_clean_stack": -0.99}, {"atom": "In40", "bonds_angstrom": {"O68": 2.018, "O123": 2.101, "O134": 2.159, "O228": 2.247, "O77": 2.289}, "iao_charge": 1.18, "iao_charge_in_the_clean_stack": 1.21}, {"atom": "O206", "bonds_angstrom": {"Ga18": 1.867, "In13": 2.162, "In24": 2.214}, "bond_angles_degrees": [89.0, 107.2, 130.1], "iao_charge": -0.85, "iao_charge_in_the_clean_stack": -0.82}, {"atom": "Zn44", "bonds_angstrom": {"O231": 1.892, "O134": 1.917, "O110": 2.119, "O77": 2.196}, "bond_angles_degrees": [80.8, 88.6, 90.1, 103.7, 131.2, 167.7], "iao_charge": 1.51, "iao_charge_in_the_clean_stack": 1.53}], "new_bonds_angstrom": {"In24–O231": 2.29, "In27–O240": 2.19, "In35–C261": 2.2, "In36–O222": 2.4, "Zn44–O77": 2.2, "Zn53–O67": 2.05, "O92–Hf180": 2.62, "O99–Hf162": 2.12, "O120–Hf142": 2.8, "Hf151–O207": 2.26, "O186–C261": 1.27, "O230–C261": 1.29}, "broken_bonds_angstrom": {"In27–O207": 3.91, "In32–O230": 2.82, "In40–O206": 2.69, "Zn44–O186": 3.01, "Zn53–O99": 3.07, "O106–Hf162": 3.27, "Hf152–O231": 3.21, "Hf155–O238": 4.09, "Hf158–O219": 3.37, "Hf159–O199": 2.9, "Hf166–O184": 2.86}, "largest_move_of_a_host_atom_angstrom": {"within 5 Å": 1.26, "beyond": 0.55}, "localised_orbitals": [{"eV": 4.38, "spin": "both", "filling": 0.0, "share_on_the_near_atoms": 0.59, "largest_shares": {"C261": 0.25, "O186": 0.09, "O230": 0.08, "Zn44": 0.05}}], "included_correction_for_periodic_images_eV": 0.21, "near_atoms_angstrom": {"C261": [0.0, 0.0, 0.0], "O186": [0.03, -0.68, -1.07], "O230": [0.97, 0.83, 0.14], "In35": [-1.77, 0.4, 1.24], "Zn44": [0.65, -1.69, 1.69], "Hf155": [1.44, 0.97, -2.03], "O238": [-2.12, 1.96, -0.3], "O134": [-1.2, -1.53, 2.16], "O62": [-2.73, -1.03, -0.26], "Zn50": [0.97, 2.29, 1.61], "O103": [-0.52, 1.54, 2.66], "O256": [-0.18, 2.13, -2.41], "O231": [2.51, -1.51, 1.43], "Hf169": [-1.76, -1.88, -2.06], "O192": [3.25, 0.04, -1.27], "O244": [-2.13, -0.08, -2.84], "O125": [1.83, 2.96, -1.18], "In32": [3.63, 0.24, 0.88], "O110": [0.76, -3.59, 0.76], "Hf149": [-2.26, 1.89, -2.41], "O70": [2.94, 2.15, 1.5], "O77": [0.87, -1.09, 3.79], "O234": [-3.23, 1.29, 2.41], "In31": [-4.47, 0.0, -0.64], "In40": [-0.79, -2.66, 3.95], "In13": [2.67, -3.89, 1.51], "O207": [-4.29, 1.48, -2.09], "In24": [2.94, -1.73, 3.67], "O81": [-2.77, 4.01, 1.68], "O93": [4.15, 0.03, 3.07], "O228": [-1.65, -4.18, 2.55], "O206": [1.69, -3.54, 3.41], "O233": [5.08, -1.33, 0.27], "O75": [-5.37, 1.1, 0.93], "In27": [-4.52, 2.87, 1.56], "Hf151": [4.66, 1.07, -2.92], "O123": [-2.62, -2.32, 4.93], "O68": [0.0, -3.67, 5.51], "Hf150": [-5.15, 3.83, -2.43], "Ga18": [1.78, -4.51, 5.01], "O181": [5.26, 4.52, 1.08], "O240": [5.37, 3.15, 3.42]}}, "higher_forms_without_the_electronic_search": {"HSE06": [{"eV_higher": 0.36, "net_spin_moment_mu_B": 0, "new_bonds_angstrom": {"Zn44–O230": 2.01, "Zn49–O215": 2.08, "Zn52–O220": 2.09, "Zn53–O67": 1.96, "Zn53–C261": 1.92, "O98–C261": 1.3, "O99–Hf149": 2.67, "O99–Hf162": 2.74, "O110–C261": 1.25}, "broken_bonds_angstrom": {"In4–O220": 2.86, "In32–O231": 2.74, "Zn44–O110": 2.91, "Zn53–O99": 3.01, "Zn53–O110": 2.79, "O98–Hf169": 3.26}}], "r²SCAN": [{"eV_higher": 0.1, "net_spin_moment_mu_B": 0, "new_bonds_angstrom": {"Zn44–O230": 2.01, "Zn49–O215": 2.07, "Zn52–O220": 2.13, "Zn53–O67": 1.96, "Zn53–C261": 1.91, "O98–C261": 1.31, "O99–Hf149": 2.7, "O99–Hf162": 2.66, "O110–C261": 1.26}, "broken_bonds_angstrom": {"In4–O220": 2.82, "In32–O231": 2.6, "Zn44–O110": 2.93, "Zn53–O99": 2.99, "Zn53–O110": 2.8, "O98–Hf169": 3.27}}, {"eV_higher": 0.31, "net_spin_moment_mu_B": 0, "new_bonds_angstrom": {"In5–O260": 2.4, "In13–C261": 2.33, "In24–O119": 2.27, "Zn44–O77": 2.0, "Zn44–O230": 1.94, "Zn49–O206": 2.03, "Zn53–O67": 2.04, "Zn53–O186": 1.99, "Zn53–O231": 2.02, "O99–Hf149": 2.43, "O99–Hf162": 2.37, "O110–C261": 1.28, "Hf144–O195": 2.47, "O204–C261": 1.3}, "broken_bonds_angstrom": {"In5–O195": 3.35, "In13–O110": 2.93, "In23–O196": 2.73, "In24–O206": 3.3, "In32–O231": 3.05, "Zn44–O110": 4.24, "Zn44–O186": 2.89, "Zn48–O65": 2.61, "Zn53–O99": 4.5, "Zn53–O110": 2.46, "Zn53–O204": 3.13, "O86–Hf148": 2.84, "Hf158–O219": 3.19}}, {"eV_higher": 0.42, "net_spin_moment_mu_B": 0, "new_bonds_angstrom": {"In5–O260": 2.33, "In24–O231": 2.19, "In27–O240": 2.18, "In35–O230": 2.19, "Zn44–C261": 2.02, "O67–C261": 1.31, "O99–Hf162": 2.76, "Hf141–O186": 2.78, "Hf144–O195": 2.63, "Hf151–O207": 2.31, "O186–C261": 1.29}, "broken_bonds_angstrom": {"In5–O195": 3.24, "In6–O75": 2.78, "In27–O207": 3.9, "In32–O230": 3.4, "Zn44–O110": 2.71, "Zn44–O186": 2.69, "O67–Hf145": 3.32, "Hf152–O231": 3.05, "Hf153–O184": 3.0, "Hf155–O238": 3.76}}, {"eV_higher": 0.46, "net_spin_moment_mu_B": 0, "new_bonds_angstrom": {"Zn44–C261": 2.03, "Zn49–Zn52": 2.59, "Zn49–O206": 2.14, "Zn49–O215": 2.15, "Zn52–O220": 2.13, "Zn53–O96": 2.12, "Zn53–O125": 2.1, "O98–C261": 1.31, "O110–C261": 1.28}, "broken_bonds_angstrom": {"In4–O220": 2.69, "In24–O206": 2.95, "Zn44–O110": 2.83, "Zn49–O110": 2.82, "Zn53–O94": 3.83, "O98–Hf169": 2.99}}, {"eV_higher": 0.49, "net_spin_moment_mu_B": 0, "new_bonds_angstrom": {"Zn44–C261": 2.03, "Zn49–O206": 2.12, "Zn49–O215": 2.25, "Zn52–O220": 2.12, "O98–C261": 1.31, "O110–C261": 1.29}, "broken_bonds_angstrom": {"In4–O220": 2.69, "In24–O206": 2.99, "Zn44–O110": 2.87, "Zn49–O110": 2.68}}, {"eV_higher": 0.54, "net_spin_moment_mu_B": 0, "new_bonds_angstrom": {"In24–O231": 2.29, "In27–O240": 2.18, "Zn53–O67": 2.06, "O92–Hf180": 2.54, "O99–Hf162": 2.09, "O120–Hf142": 2.67, "Hf151–O207": 2.3, "Hf155–C261": 2.25, "O186–C261": 1.26, "O230–C261": 1.32}, "broken_bonds_angstrom": {"In27–O207": 3.87, "In32–O230": 3.1, "Zn44–O186": 2.36, "Zn53–O99": 3.03, "O106–Hf162": 3.39, "Hf152–O231": 3.15, "Hf155–O186": 3.26, "Hf155–O230": 3.0, "Hf155–O238": 4.0, "Hf158–O219": 3.39, "Hf159–O199": 3.03}}, {"eV_higher": 0.64, "net_spin_moment_mu_B": 0, "new_bonds_angstrom": {"Zn44–C261": 2.11, "Zn53–C261": 2.32, "O67–C261": 1.29, "O94–C261": 1.33}, "broken_bonds_angstrom": {"Zn53–O94": 2.61, "O67–Hf145": 2.99, "O94–Hf148": 3.07, "Hf159–O199": 3.13}}, {"eV_higher": 0.76, "net_spin_moment_mu_B": 0, "new_bonds_angstrom": {"In5–O260": 2.38, "In24–O231": 2.27, "In27–O240": 2.16, "In35–O186": 2.32, "In36–O222": 2.29, "Zn44–C261": 2.07, "O67–C261": 1.28, "O94–C261": 1.32, "Hf144–O195": 2.59, "Hf151–O207": 2.33}, "broken_bonds_angstrom": {"In5–O195": 3.24, "In6–O75": 2.71, "In27–O207": 3.82, "Zn44–O110": 2.58, "Zn44–O186": 2.4, "Zn53–O94": 2.69, "O67–Hf141": 3.08, "O94–Hf148": 3.57, "Hf152–O231": 3.01, "Hf155–O238": 3.66, "Hf159–O199": 2.87, "Hf166–O184": 2.97}}, {"eV_higher": 0.79, "net_spin_moment_mu_B": 0, "new_bonds_angstrom": {"In5–O260": 2.38, "In27–O240": 2.19, "In35–O230": 2.22, "Zn44–O77": 2.09, "Zn53–O98": 2.26, "Zn53–C261": 2.04, "O67–C261": 1.33, "O99–Hf162": 2.22, "Hf144–O195": 2.62, "Hf151–O207": 2.4, "O186–C261": 1.3}, "broken_bonds_angstrom": {"In5–O195": 3.23, "In6–O75": 2.52, "In27–O207": 3.86, "In32–O230": 3.31, "Zn44–O110": 3.11, "Zn44–O186": 2.78, "O67–Hf145": 3.17, "O106–Hf162": 2.83, "Hf155–O238": 3.82, "Hf158–O219": 3.2}}, {"eV_higher": 0.95, "net_spin_moment_mu_B": 0, "new_bonds_angstrom": {"Zn44–C261": 2.06, "Zn49–O206": 2.09, "Zn53–O96": 2.2, "Zn53–O125": 2.11, "O92–Hf180": 2.35, "O94–C261": 1.48, "O98–C261": 1.43, "O99–Hf149": 2.74, "O110–C261": 1.45, "Hf142–O199": 2.3}, "broken_bonds_angstrom": {"In24–O206": 3.02, "Zn44–O110": 2.68, "Zn53–O94": 3.33, "Hf159–O199": 3.69}}]}}], "charges_tried_and_not_held": {"HSE06": {"+1": "an electron lay in the stack's own empty states, wholly or in part"}, "r²SCAN": {"+1": "an electron lay in the stack's own empty states, wholly or in part", "0": "an electron lay in the stack's own empty states, wholly or in part"}}, "agreement_of_the_functionals": {"formation_energies_of_one_sign": "3 of 3"}, "run_times": ["r²SCAN relaxation in our DFT code, 35 runs (260 to 261 atoms): 135 to 2,885 s each on 16 vCPUs (AMD EPYC, AMD EPYC 9755, Intel Xeon, Intel Xeon 6975P-C).", "search of the defect's forms with the learned potential PET-MAD, 2 runs (261 atoms): 369 to 1,535 s each on 16 vCPUs (AMD EPYC).", "r²SCAN single point with a search for lower states in our DFT code, 4 runs (260 to 261 atoms): 209 to 389 s each on 32 vCPUs (AMD EPYC, AMD EPYC 9755, Intel Xeon).", "r²SCAN rough single points on the proposed forms in our DFT code, 7 runs (261 atoms): 154 to 430 s each on 16 vCPUs (AMD EPYC, Intel Xeon, Intel Xeon 6975P-C).", "relaxations with a learned potential, and not DFT, 6 runs (261 atoms): 6 to 21 s each on one shared H100.", "HSE06 relaxation in our DFT code (260 atoms): 35 s on one H200.", "HSE06 single point with a search for lower states in our DFT code (260 atoms): 1,199 s on 32 vCPUs (AMD EPYC).", "HSE06 relaxation in our DFT code, 9 runs (261 to 521 atoms): 29 to 203 s each on one H100.", "HSE06 single point with a search for lower states in our DFT code, 4 runs (261 atoms): 63 to 73 s each on one H100.", "HISS single point with a search for lower states in our DFT code, 3 runs (261 atoms): 75 to 89 s each on one H100.", "HISS single point with a search for lower states in our DFT code (260 atoms): 1,479 s on 32 vCPUs (AMD EPYC).", "TASK single point with a search for lower states in our DFT code, 3 runs (261 atoms): 19 to 23 s each on one H100.", "TASK single point with a search for lower states in our DFT code (260 atoms): 177 s on 32 vCPUs (AMD EPYC).", "r²SCAN relaxation in our DFT code (260 atoms): 21 s on one H100."]}